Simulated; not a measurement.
{"formula": "Li2PuCl8", "space_group": "C2/m", "property": "band gap", "method": {"name": "HSE06, without phonons or spin–orbit coupling", "program": "dft", "known_error": "We have no test on such magnets, and in our tests on four magnetic dioxides of actinides HSE06 missed the measured gap by 0.3 eV on average."}, "notes": ["Spin–orbit coupling, which is left out, splits a partly filled f shell, and may change this gap markedly.", "Coordinates of k are in the reciprocal axes of the conventional cell.", "The remaining notes are on the crystal's structure and ground state.", "A partly filled 5f shell has several states in r²SCAN, and a calculation can end in one that is up to 0.1 eV per atom above the lowest, with another gap and another ranking of the magnetic orders.", "r²SCAN puts the filled 5f levels of plutonium too high and the empty ones too low, so the real gap may be much wider than r²SCAN's, as it was by 1.5 to 2 eV in our tests of three dioxides.", "r²SCAN+rVV10 can choose the wrong magnetic order, or give one to a crystal that really has none."], "caution": "The crystal's structure or ground state is in some doubt; see the notes after the results.", "structure": {"cell": {"a": 10.314, "b": 9.919, "c": 6.589, "beta": 113.51}, "sites": [["Li", "4i", 0.1915, 0, 0.6637], ["Pu", "2a", 0, 0, 0], ["Cl", "4i", 0.2417, 0, 0.349], ["Cl", "4i", 0.4548, 0, 0.8331], ["Cl", "8j", 0.0942, 0.1734, 0.7975]], "relaxed_in": "r²SCAN+rVV10", "starting_structure": "a calculated one from the Alexandria database"}, "values": {"band_gap_eV": 2.57, "gap_type": "direct", "valence_top_at": "zone-boundary point k = (0, 0, 0.5)", "conduction_bottom_at": "zone-boundary point k = (0, 0, 0.5)", "least_direct_gap_eV": 2.57, "band_gap_with_spin_orbit_eV": null}, "ground_state": {"method": "r²SCAN+rVV10", "program": "dft", "energy_above_hull_meV_per_atom": 84, "band_gap_eV": 1.15, "band_gap_with_spin_orbit_eV": 1.24, "magnetic_order": "ferromagnetic", "kind_of_order_is_decided_in_this_method": false}, "notes_on_the_results": {"notes": ["Both edges belong to the majority spin.", "HSE06 with spin–orbit coupling isn't set up here for magnets. The change that the coupling makes in r²SCAN+rVV10 would leave a gap of 2.66 eV, but what it does to this partly filled shell there needn't hold in HSE06.", "The remaining notes are on the crystal's structure and ground state.", "The ground state's moments on plutonium are the spins alone, without the orbital moments that spin–orbit coupling brings. The real moments on plutonium, and their order, may be quite different, or they may vanish.", "The magnetic order is undecided, since the lowest states are too close to rank with confidence."]}, "run_times": {"this_property": ["HSE06 single point with band energies (11 atoms, 36 k-points, bands at 8 k-points, spin-polarised): 8.2 min on 16 vCPUs (Intel Xeon).", "PBEsol+U single point, 2 runs (11 atoms, 12 k-points, spin-polarised): 7 to 8 s each on 4 vCPUs (Intel Xeon).", "PBEsol+U search for the lowest filling of the orbitals (11 atoms, 12 k-points, spin-polarised, light settings): 57 s on 4 vCPUs (Intel Xeon).", "HSE06 single point with band energies, with its SCF unconverged, 2 runs (11 atoms, 36 k-points, bands at 8 k-points, spin-polarised): 38 to 81 s each on 16 vCPUs (AMD EPYC).", "Together these used 2.8 vCPU-hours."]}}